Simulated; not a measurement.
{"defect": "N in place of O", "place": "1.5 Å from the electrode's outer plane at interface 1", "stack": "monoclinic HfO₂(010) between TiN(001) electrodes with 7.5 more O per nm²", "series": ["N in place of O, in a stack of monoclinic HfO₂(010) between TiN(001) electrodes with 7.5 more O per nm², by its depth", "Impurities in place of O at interface 1, in a stack of monoclinic HfO₂(010) between TiN(001) electrodes with 7.5 more O per nm², by the element", "N in place of O at the interface, for monoclinic HfO₂ between electrodes, by the electrode"], "model": "The clean cell has 304 atoms and an area of 107 Å², with sides of 10.6 and 10.7 Å. It repeats the electrode and the oxide with no vacuum, so it's a shorted capacitor with two interfaces, whose outer planes of metal are 21.9 Å apart. The electrode is 5 atomic planes of rock-salt TiN(001). It's strained by +2.5% and −3.0% in the plane, to fit the oxide, which has r²SCAN's lattice. The oxide has 8 O atoms beyond its formula for each interface. From interface 1 to 2, its planes of 8 cations have 16, 16, 16, 16, 16, 16, 16 and 16 O atoms before, between and after them. The learned potential PET-MAD annealed its faces from 2200 K, with springs that kept the electrode whole and the layers from mixing. r²SCAN took the lowest of 3 such stacks, tried 14 local disturbances on it (none of the last round lowered it by over 0.06 eV), and relaxed its atoms and period. It is one model, and a real interface has many structures.", "method": "Plane-wave PAW DFT, with waves that fade out about a cutoff of 510 eV and end at 561, a shifted 2×2×1 k-mesh and 0.2 eV of Gaussian smearing, extrapolated to none. The meta-GGA r²SCAN relaxed all the atoms. The screened hybrid HSE06, the meta-GGA LAK and the GGA PBEsol are single points on its structures. Each functional's last run had a search for lower electronic states, and a free spin unless a note says otherwise. A hybrid gives the oxide the widest gap of these, and is the least suited to the metal. The learned potential PET-MAD relaxed 15 starts at this site. r²SCAN relaxed 3 of the resulting forms. Before r²SCAN's lowest form was chosen, another learned potential relaxed 64 distortions of the best so far, and r²SCAN relaxed 1 of the new forms that it gave. The lattice is the clean stack's. Every formation energy includes r²SCAN's step to a 4×4×1 mesh, which is +0.02 eV. The oxide's band edges are its bulk's in the same functional, lined up by the potential at its inner atoms. The cell is neutral, so any charge on the defect comes from the electrodes, whose Fermi level sets it. Every value is for this cell's 9.4 × 10¹³ defects per cm², with no correction to a lone defect. Inside the oxide that density favours smaller charges, lowers a positive defect's levels and raises a negative one's. No value has vibrations or temperature.", "known_errors": "Against 10 measured barriers for electrons, in stacks with stoichiometric interfaces, HSE06 was 1.34 eV off on average (42% of their size), mostly too low. That failed our check, as it did no better between like cases than predicting no change. Against 8 measured barriers for electrons, in stacks with oxidised interfaces, HSE06 was 0.80 eV off on average (25% of their size), mostly too low. That failed our check, as it did no better between like cases than predicting no change. A defect's shift of the barrier had the measured sign in 9 of 9 cases in HSE06, as a median over sites, though 7 of those medians were under 0.1 eV. No formation energy or size of a shift was checked. Where this model's barriers differ from a real gate's, a defect inside the oxide can take another charge there, and its energy differs by about its charge times that. In r²SCAN, doubling the cell's area (at one k-point) lowered the formation energies of charged defects inside the oxide by 0.07 to 0.21 eV in HfO₂ (four cases, averaging 3.5% of their mean size) and by 0.4 to 0.5 eV in SiO₂ (three, 23%). It moved two in amorphous Al₂O₃ by −0.1 and +0.7 eV, the second of which had rebuilt the small cell's glass, and two at an interface by up to 0.06 eV. A harder search, from other random starts, agreed within 0.02 eV in 22 of 23 sampled cases, and lowered one O vacancy in a glass by 1.4 eV (23%). Both used only PET-MAD. Further starts from another learned potential lowered 5 of 50 cases by over 0.1 eV, by a median of 0.4 eV (19%) and up to 4.8, and the method says whether this case had those. No search annealed, so a lower form can still be missed, above all in a glass.", "notes": ["In r²SCAN the bonding also changed over 5 Å from the defect (N100–Ti112 and N101–Ti112), which is particular to this model, and the bands' shifts include that dipole."], "conventions": "A formation energy exchanges atoms with N₂ molecules and O₂ molecules. Edges and peaks count from the Fermi level, and the near atoms' places from the defect, with z rising through the oxide from interface 1 to 2. The barrier runs from the Fermi level to the oxide's conduction edge. The bands' shift fades towards a far electrode because the two are shorted. The barrier's shift follows that of the bands back to the nearer interface, and a positive one raises the electrode's effective work function. A peak is one in the density of Kohn–Sham states on the oxide's atoms near the defect, between −5 and +2.8 eV, and isn't a charge transition level. An orbital of both spins that lay wholly on those atoms would count as two states.", "the_site_in_the_clean_stack_in_r²SCAN": [{"atom": "O289", "bonds_angstrom": ["Ti 1.78", "Hf 1.96"], "bader_charge": -1.16}], "formation_energy_eV": {"HSE06": 3.4, "LAK": 3.6, "r²SCAN": 3.58, "PBEsol": 3.63}, "electron_barrier_of_the_clean_interface_eV": {"HSE06": 2.23, "LAK": 2.04, "r²SCAN": 1.93, "PBEsol": 1.67}, "shift_of_that_barrier_eV": {"HSE06": 0.03, "LAK": 0.05, "r²SCAN": 0.05, "PBEsol": 0.05}, "agreement_of_the_functionals": {"formation_energy": "the same sign in all, with a spread of 0.23 eV, or 6% of its mean size", "shift_of_the_barrier": "the same sign in all, with a spread of 0.02 eV"}, "relaxed_structure": {"r²SCAN": {"bonds_angstrom": {"N305": {"Ti119": 1.78, "Ti115": 1.96, "Hf132": 2.05}}, "new_bonds_between_host_atoms_angstrom": {"N99–Ti103": 2.4, "N100–Ti103": 2.3}, "broken_bonds_angstrom": {"N100–Ti112": 2.97, "N101–Ti112": 2.77, "N107–Ti119": 3.45, "N108–Ti119": 3.31, "Ti119–O124": 2.95}, "largest_move_of_a_host_atom_angstrom": {"within 5 Å": 1.22, "beyond": 0.5}, "near_atoms_angstrom": {"N305": [0.0, 0.0, 0.0], "Ti119": [-1.16, 1.24, -0.51], "Ti115": [0.1, -0.59, -1.87], "Hf132": [0.31, -1.42, 1.45], "N116": [0.33, 1.74, -1.88], "O122": [-1.47, -2.13, 0.55], "O140": [0.65, 0.3, 2.57], "N117": [-2.04, -0.14, -1.89], "O293": [-0.58, 2.72, 0.43], "O128": [2.85, 0.3, 0.27], "N97": [2.07, -0.83, -1.87], "Ti114": [2.3, 1.32, -1.26], "O127": [-2.88, 0.72, 0.28], "O290": [1.55, -2.58, 0.35], "N98": [-0.31, -2.51, -1.85], "O296": [1.85, 2.55, 0.21], "Hf136": [2.2, 1.43, 1.88]}}}, "other_minima_without_the_electronic_search": {"r²SCAN": [{"eV_higher": 0.54, "bonded_to": "two Hf and two Ti"}, {"eV_higher": 0.88, "bonded_to": "three Ti and one N"}]}, "electrons": {"HSE06": {"oxide_edges_nearest_the_defect_in_the_clean_stack_eV": {"valence": -3.45, "conduction": 2.23}, "those_edges_as_the_layer_of_defects_shifts_them_eV": {"valence": -3.44, "conduction": 2.24}, "peaks_that_it_adds_in_that_gap": [{"eV": -3.25, "state": "filled", "states_on_the_near_atoms": 0.8, "mostly_on": ["N305", "O128", "O140", "O296"]}, {"eV": -2.39, "state": "filled", "states_on_the_near_atoms": 1.0, "mostly_on": ["N305", "O128"]}], "bader_electrons_gained_by_the_electrode": -0.43, "bader_charges": {"N305": -1.47, "Ti119": 2.15, "Ti115": 2.0, "Hf132": 2.71}, "their_changes_from_the_clean_stack": {"Ti119": -0.08, "Ti115": -0.12, "Hf132": -0.03}, "spin_on_the_near_atoms_muB": 0.18, "shift_of_the_oxide's_bands_eV_by_distance_from_that_interface": {"5 Å": 0.01, "8 Å": 0.03, "11 Å": 0.02, "14 Å": 0.02, "18 Å": 0.02}}, "LAK": {"oxide_edges_nearest_the_defect_in_the_clean_stack_eV": {"valence": -2.76, "conduction": 2.04}, "those_edges_as_the_layer_of_defects_shifts_them_eV": {"valence": -2.74, "conduction": 2.06}, "peaks_that_it_adds_in_that_gap": [{"eV": -1.86, "state": "filled", "states_on_the_near_atoms": 0.9, "mostly_on": ["N305", "O128"]}], "bader_electrons_gained_by_the_electrode": -0.43, "bader_charges": {"N305": -1.48, "Ti119": 2.15, "Ti115": 2.02, "Hf132": 2.72}, "their_changes_from_the_clean_stack": {"Ti119": -0.06, "Ti115": -0.11, "Hf132": -0.03}, "spin_on_the_near_atoms_muB": 0.0, "shift_of_the_oxide's_bands_eV_by_distance_from_that_interface": {"5 Å": 0.02, "8 Å": 0.04, "11 Å": 0.03, "14 Å": 0.03, "18 Å": 0.02}}, "r²SCAN": {"oxide_edges_nearest_the_defect_in_the_clean_stack_eV": {"valence": -2.65, "conduction": 1.93}, "those_edges_as_the_layer_of_defects_shifts_them_eV": {"valence": -2.63, "conduction": 1.96}, "peaks_that_it_adds_in_that_gap": [{"eV": -1.76, "state": "filled", "states_on_the_near_atoms": 0.9, "mostly_on": ["N305", "O128"]}], "bader_electrons_gained_by_the_electrode": -0.42, "bader_charges": {"N305": -1.43, "Ti119": 2.09, "Ti115": 1.95, "Hf132": 2.67}, "their_changes_from_the_clean_stack": {"Ti119": -0.07, "Ti115": -0.12, "Hf132": -0.03}, "spin_on_the_near_atoms_muB": 0.0, "shift_of_the_oxide's_bands_eV_by_distance_from_that_interface": {"5 Å": 0.03, "8 Å": 0.04, "11 Å": 0.03, "14 Å": 0.03, "18 Å": 0.02}}, "PBEsol": {"oxide_edges_nearest_the_defect_in_the_clean_stack_eV": {"valence": -2.3, "conduction": 1.67}, "those_edges_as_the_layer_of_defects_shifts_them_eV": {"valence": -2.27, "conduction": 1.7}, "peaks_that_it_adds_in_that_gap": [{"eV": -1.51, "state": "filled", "states_on_the_near_atoms": 0.8, "mostly_on": ["N305", "O128"]}], "bader_electrons_gained_by_the_electrode": -0.4, "bader_charges": {"N305": -1.36, "Ti119": 1.99, "Ti115": 1.84, "Hf132": 2.55}, "their_changes_from_the_clean_stack": {"Ti119": -0.06, "Ti115": -0.12, "Hf132": -0.03}, "spin_on_the_near_atoms_muB": 0.0, "shift_of_the_oxide's_bands_eV_by_distance_from_that_interface": {"5 Å": 0.03, "8 Å": 0.04, "11 Å": 0.03, "14 Å": 0.03, "18 Å": 0.02}}}, "run_times": ["search of the defect's forms with the learned potential PET-MAD (304 atoms): 284 s on 16 vCPUs (AMD EPYC).", "relaxation with r²SCAN, 6 runs (304 atoms): 142 to 668 s each on 16 vCPUs (AMD EPYC).", "single point with r²SCAN, 4 runs (304 atoms): 328 to 913 s each on 32 vCPUs (AMD EPYC).", "relaxations with a learned potential, and not DFT (304 atoms): 21 s on one shared H100.", "single point with HSE06, 2 runs (304 atoms): 545 to 752 s each on one H200.", "single point with LAK, 2 runs (304 atoms): 719 to 959 s each on 32 vCPUs (AMD EPYC).", "single point with PBEsol, 2 runs (304 atoms): 434 to 621 s each on 32 vCPUs (AMD EPYC)."]}